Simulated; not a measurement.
{"formula": "AgMgF3", "space_group": "R-3c", "property": "Bader charges", "method": {"name": "r²SCAN, with Bader's analysis of the density", "program": "our DFT code", "known_error": "In our tests on over 100 crystals, our DFT code's and VASP's mean charges of an element differed by 0.01 e in the median, and by about 0.3 e at most, in perchlorates, where our DFT code's match a calculation with all the electrons."}, "notes": ["A Bader charge is not an oxidation state: in a salt it's usually smaller, and in an alloy it also counts how the atoms share the space.", "Our own script averages the atoms' charges, and gives any maximum of the density on a bond between two like atoms of a non-metal or metalloid to those atoms.", "The remaining notes are on the crystal's structure and ground state.", "r²SCAN puts Cu's and Ag's filled d levels too high, so such a compound's gap is typically 1 to 2 eV too narrow, and can close."], "caution": "The crystal's structure or ground state is in some doubt; see the notes after the results.", "values": {"mean_charges_e": {"Ag": 0.79, "Mg": 1.79, "F": -0.86}, "mean_basin_volumes_Å3": {"Ag": 17.7, "Mg": 4.4, "F": 12.5}}, "structure": {"cell": {"a": 5.527, "c": 13.507}, "sites": [["Ag", "6a", 0, 0, 0.25], ["Mg", "6b", 0, 0, 0], ["F", "18e", 0.4398, 0, 0.25]], "relaxed_in": "r²SCAN", "starting_structure": "a calculated one from the Materials Project"}, "ground_state": {"method": "r²SCAN", "program": "our DFT code", "energy_above_hull_meV_per_atom": 0, "magnetic_order": "none"}, "notes_on_the_results": {"notes": ["The remaining notes are on the crystal's structure and ground state.", "Learned potentials relaxed some other structures of this formula and put them higher, and DFT didn't calculate them, so one may still be lower."]}, "run_times": {"this_property": ["Our DFT code, r²SCAN single point with Bader charges (10 atoms, 7×7×7 k-mesh): 9 s on 4 vCPUs (AMD EPYC)."]}}